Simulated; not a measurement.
{"material": "amorphous Hf₅₄Ti₄₆ oxide", "family": "amorphous high-κ oxides", "design": {"base": "Ti", "second": "Hf", "second_percent": 54, "third": null, "third_percent": 0, "fourth": null, "fourth_percent": 0, "nitrogen": 0}, "nominal_atomic_percent": {"Hf": 18.0, "O": 66.67, "Ti": 15.33}, "method": "The learned potential PET-MAD-S 1.6 cooled 6 melts of about 100 atoms (starting temperature 3800 to 4400 K) at 84 to 96 K/ps, with its pressure corrected to DFT's, to 45% of their starting temperature, and then to 300 K in a few ps. r²SCAN+rVV10 then relaxed each glass's atoms and volume at 0 K. Springs kept the hot anions from pairing. So fast a quench leaves more disorder than a real glass has, and the composition may really crystallise or unmix. VASP then calculated the cells in r²SCAN+rVV10 at one k-point, without spin. A cell counts as relaxed if no force is over 0.15 eV/Å. A learned potential proposes how the ions follow a strain or a field, and directions in which it slides are pinned. That can leave one cell's modulus a fifth too high. The moduli are Voigt's averages, an upper bound. Neighbours are counted within 1.32 times the cation's usual distance to its three nearest anions, and their means are over the cations. The mean bond length averages each kind of bond's median. The formation energy is from the elements' crystals and molecules, whose runs had their own cutoff and k-meshes, with no correction. The electrons' responses are plain r²SCAN's. The spectrum is of independent electrons on a finer mesh, with the empty bands raised by HSE06's shift. Tauc's line is fitted where α is 30,000 to 200,000 per cm, and no gap is given where it ends well below the cells' lowest transitions. The index is at 633 nm, from ε∞ in a finite field, with that spectrum's dispersion.", "check_against_measurements": {"summary": "Against measurements on dense films and bulk glasses of oxides and oxynitrides, this method's mean error, and its root-mean-square error in a change, were: density 1% low and 5% (45 cases); Young's modulus 18% low and 21% (29 cases); index 1% high and 3% (34 cases); dielectric constant κ 3% low and 37% (76 cases); Tauc gap 13% low and 23% (31 cases, and 1 with no value). Over amorphous materials of all sorts, they were 1% high and 2% for 50 bond lengths, and 1% high and 13% for 53 coordination numbers. No formation energy or thermal conductivity was compared.", "properties": {"density": {"bar": "met", "least_change_taken_as_resolved": "12%"}, "Young's modulus": {"bar": "missed, with an error in a change of 21% (23% among films), against a bar of 11% and 64% for predicting no change", "least_change_taken_as_resolved": "26%"}, "refractive index": {"bar": "missed, with an error in a change of 4.1% among films, against a bar of 3.5% and 19% for predicting no change", "least_change_taken_as_resolved": "7%"}, "dielectric constant κ": {"bar": "missed, with an error in a change of 37% (45% among films), against a bar of 15% and 90% for predicting no change", "least_change_taken_as_resolved": "57%"}, "Tauc gap": {"bar": "missed, with an error in a change of 23%, against a bar of 9% and 39% for predicting no change", "least_change_taken_as_resolved": "26%"}, "mean bond length": {"bar": "missed, with an error in a change of 2.7% among films, against a bar of 2% and 22% for predicting no change", "least_change_taken_as_resolved": "4%"}, "mean coordination number": {"bar": "missed, with an error in a change of 13% (15% among films), against a bar of 10% and 69% for predicting no change", "least_change_taken_as_resolved": "17%"}}}, "density_g_per_cm3": {"mean": 7.067, "standard_error": 0.067, "cells": 6}, "youngs_modulus_gpa": {"mean": 129.938, "standard_error": 4.774, "cells": 6}, "refractive_index": {"mean": 2.229, "standard_error": 0.019, "cells": 4}, "static_dielectric_constant": {"mean": 22.467, "standard_error": 1.106, "cells": 4}, "tauc_gap_ev": {"mean": 4.248, "standard_error": 0.04, "cells": 4}, "mean_coordination": {"mean": 6.06, "standard_error": 0.055, "cells": 6}, "mean_bond_length_angstrom": {"mean": 2.034, "standard_error": 0.003, "cells": 6}, "formation_energy_ev_per_atom": {"mean": -3.531, "standard_error": 0.006, "cells": 6}, "reuss_lower_bound_on_youngs_modulus_gpa": 110.69, "neighbours": {"Hf": {"O": {"number": 6.574, "median_distance_angstrom": 2.108}}, "O": {"Hf": {"number": 1.775, "median_distance_angstrom": 2.108}, "Ti": {"number": 1.255, "median_distance_angstrom": 1.93}}, "Ti": {"O": {"number": 5.457, "median_distance_angstrom": 1.93}}}, "spectrum": {"note": "Near and below the gap it includes the defect states that so fast a quench leaves.", "photon_energy_ev": [3.2, 3.7, 4.2, 4.7, 5.2, 5.7, 6.2, 6.7, 7.2], "epsilon_2": [0.0, 0.0, 0.014, 0.519, 2.032, 3.726, 4.258, 4.376, 4.654]}, "notes_on_the_results": {"remarks": ["HSE06's highest filled and lowest empty levels at Γ, which may be a defect's, lie 4.17, 4.02, 4.32, 4.36 eV apart in the cells. It puts the six levels on each side of the gap 1.22 eV further apart, on average, than r²SCAN does.", "Tauc's line is fitted to the cells' mean r²SCAN spectrum of independent electrons, raised by that much, where α is 30,000 to 200,000 cm⁻¹. α first reaches 10,000 cm⁻¹ at 4.40 eV and 100,000 cm⁻¹ at 4.95 eV.", "The cells' own indices are 2.208, 2.191, 2.241, 2.275, and those cells' mean density is 7.070 g/cm³."]}, "run_times": ["melt and quench on the learned potential PET-MAD-S 1.6, 4 runs (99 atoms): 3,570 to 4,562 s each on 4 vCPUs (Intel Xeon).", "r²SCAN+rVV10 relaxation in VASP, 6 runs (99 to 102 atoms): 502 to 2,725 s each on 16 vCPUs (AMD EPYC, Intel Xeon).", "r²SCAN response to a field in VASP, 4 runs (99 to 102 atoms): 987 to 1,456 s each on 16 vCPUs (AMD EPYC, Intel Xeon).", "r²SCAN+rVV10 force constants in VASP, 4 runs (99 to 102 atoms): 640 to 783 s each on 16 vCPUs (AMD EPYC, Intel Xeon).", "r²SCAN+rVV10 elastic constants in VASP, 6 runs (99 to 102 atoms): 1,094 to 4,251 s each on 16 vCPUs (AMD EPYC, Intel Xeon).", "HSE06 levels in VASP, 4 runs (99 to 102 atoms): 226 to 392 s each on 16 vCPUs (AMD EPYC, Intel Xeon).", "r²SCAN optical spectrum in VASP, 4 runs (99 to 102 atoms): 755 to 1,059 s each on 16 vCPUs (AMD EPYC, Intel Xeon).", "melt and quench on the learned potential PET-MAD-S 1.6 (with VASP's single points, to correct its pressure), 2 runs (102 atoms): 7,963 to 8,216 s each on 4 vCPUs (AMD EPYC)."]}